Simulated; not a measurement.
{"formula": "LaSi3N5", "space_group": "P2_12_12_1", "property": "Seebeck coefficient against doping and temperature", "of": {"carriers": "holes"}, "method": {"name": "Boltzmann equation at a constant relaxation time, on HSE06's bands with spin–orbit coupling, as our own script fitted them to its levels and r²SCAN's", "program": "The DFT code and BoltzTraP2 26.3.1", "known_error": "In our only tests with gaps over 1 eV in r²SCAN, on three oxides and TiCoSb, whose gaps reach 2.2 eV, it fell short of all 14 measured coefficients, typically by a third."}, "notes": ["BoltzTraP2 interpolated the bands from 108 k-points that symmetry leaves distinct, and misses further points near the edges by about 4 meV.", "Each mass is that of one parabolic band with as many holes and the same conductivity or Seebeck coefficient.", "The values without an axis are for grains of all orientations side by side.", "While one sign of carrier conducts, the coefficient depends on how the relaxation time changes with energy, and not on its length. The second set of values has scattering in proportion to the density of states, which in doped crystals missed measurements by more, nearly always falling short, and sometimes had the wrong sign.", "The highest power factor is sought among the dopings of 10¹⁷ to 10²¹ per cm³ that give the coefficient the carriers' own sign, and leave the Fermi level within 0.5 eV of the gap.", "Doping only moves the Fermi level in the static crystal's bands, which is crude at 10²¹ per cm³. Phonon drag and polarons are left out, and whether the crystal can be so doped or so heated isn't calculated.", "The remaining notes are on the crystal's structure and ground state.", "The gap in r²SCAN is typically 20 to 30% too narrow, by our tests."], "structure": {"cell": {"a": 4.813, "b": 7.849, "c": 11.308}, "sites": [["La", "4a", 0.0033, 0.0592, 0.1686], ["Si", "4a", 0.0092, 0.1624, 0.8404], ["Si", "4a", 0.0194, 0.2935, 0.5834], ["Si", "4a", 0.0184, 0.4676, 0.0414], ["N", "4a", 0.0387, 0.3421, 0.9218], ["N", "4a", 0.158, 0.2071, 0.7068], ["N", "4a", 0.1673, 0.3896, 0.1667], ["N", "4a", 0.1793, 0.9826, 0.9081], ["N", "4a", 0.1963, 0.6517, 0.9924]], "relaxed_in": "r²SCAN", "starting_structure": "a calculated one from the Materials Project"}, "values": {"net_doping_per_cm3": [1e+18, 1e+19, 1e+20, 1e+21], "seebeck_coefficient_microvolt_per_K": {"300 K": [615, 419, 237, 108], "600 K": [734, 536, 340, 157], "900 K": [774, 576, 378, 183]}, "seebeck_coefficient_with_scattering_by_density_of_states_microvolt_per_K": {"300 K": [508, 312, 129, 38], "600 K": [640, 442, 249, 95], "900 K": [709, 511, 315, 136]}, "seebeck_coefficient_by_axis_microvolt_per_K": {"a": {"300 K": [569, 373, 196, 113], "600 K": [728, 530, 338, 174], "900 K": [790, 592, 396, 208]}, "b": {"300 K": [649, 453, 272, 132], "600 K": [758, 560, 363, 171], "900 K": [785, 586, 388, 188]}, "c": {"300 K": [595, 398, 213, 69], "600 K": [701, 503, 307, 127], "900 K": [751, 553, 356, 165]}}, "conductivity_over_relaxation_time_1e18_per_ohm_m_s": {"300 K": [0.011, 0.11, 1.1, 7.5], "600 K": [0.0075, 0.074, 0.73, 6.2], "900 K": [0.0057, 0.057, 0.56, 5.0]}, "conductivity_over_relaxation_time_by_axis_1e18_per_ohm_m_s": {"a": {"300 K": [0.0037, 0.036, 0.3, 1.6], "600 K": [0.0019, 0.019, 0.18, 1.5], "900 K": [0.0015, 0.015, 0.15, 1.3]}, "b": {"300 K": [0.014, 0.14, 1.4, 13], "600 K": [0.012, 0.12, 1.2, 11], "900 K": [0.01, 0.1, 0.99, 9.2]}, "c": {"300 K": [0.016, 0.16, 1.5, 7.9], "600 K": [0.0084, 0.083, 0.8, 5.8], "900 K": [0.0056, 0.055, 0.54, 4.5]}}, "fermi_level_below_the_valence_band_top_eV": {"300 K": [-0.12, -0.06, 0.01, 0.1], "600 K": [-0.31, -0.19, -0.07, 0.07], "900 K": [-0.53, -0.35, -0.17, 0.02]}, "conductivity_mass_in_electron_masses": {"300 K": [2.5, 2.5, 2.7, 3.8], "600 K": [3.8, 3.8, 3.9, 4.6], "900 K": [5.0, 5.0, 5.0, 5.6]}, "seebeck_mass_in_electron_masses": {"300 K": [2.6, 2.6, 2.8, 4.0], "600 K": [3.2, 3.2, 3.3, 3.3], "900 K": [2.9, 2.9, 2.9, 2.8]}, "highest_power_factor_over_relaxation_time_1e10_W_per_m_K2_s": {"300 K": 8.9, "600 K": 16, "900 K": 17}, "doping_at_that_power_factor_per_cm3": {"300 K": 7e+20, "600 K": 8e+20, "900 K": 9e+20}, "seebeck_coefficient_at_that_power_factor_microvolt_per_K": {"300 K": 123, "600 K": 175, "900 K": 189}, "gap_of_these_bands_eV": 4.71}, "ground_state": {"method": "r²SCAN", "program": "dft", "energy_above_hull_meV_per_atom": 0, "magnetic_order": "none"}, "notes_on_the_results": {"notes": ["The bands are r²SCAN's, corrected by a fit to HSE06's own levels at 62 k-points. Near the edges the fit misses a point that is left out of it by about 21 meV, on average.", "The bands have a gap of 4.71 eV, against a gap of 3.70 eV in r²SCAN with spin–orbit coupling. HSE06 places f bands only roughly, so these results would be unreliable if the narrow f bands of La lay near a band edge, which this calculation doesn't tell.", "Within 0.3 eV of their top, the valence bands have maxima at Γ (one valley), at the zone-boundary point k = (0.5, 0, 0.5) (one valley, 0.12 eV lower) and at a point near k = (0.13, 0.5, 0) (2 valleys, in one spin–orbit branch, 0.25 eV lower). Here k is in the reciprocal axes of the conventional cell. Near the conduction band's bottom the fit misses one of HSE06's own levels by 88 meV. Valleys with a barrier of under 15 meV between them count as one. Where the coupling parts the spins, a valley that is named for a point may lie beside it."]}, "run_times": {"this_property": ["r²SCAN+SOC single point with band energies, 5 runs (36 atoms, 24 k-points): from 35 s (bands at 8 k-points) to 1.9 min (bands at 56 k-points) on 16 vCPUs (AMD EPYC), summing to 5.3 min.", "Gaussian-process model of a hybrid's correction to the bands, 5 runs: 1 to 5 s each on 4 vCPUs (AMD EPYC), summing to 14 s.", "HSE06+SOC single point with band energies, 9 runs (36 atoms, 18 k-points, bands at 6 k-points, light settings): 3.0 to 4.1 min each on 32 vCPUs (AMD EPYC), summing to 33 min.", "BoltzTraP2, band interpolation and Boltzmann transport (36 atoms, 82 bands, 108 irreducible k-points): 11 s on 4 vCPUs (AMD EPYC).", "BoltzTraP2, band interpolation and search for valleys (36 atoms, 82 bands, 108 irreducible k-points): 3 s on 4 vCPUs (AMD EPYC).", "Together these used 19 vCPU-hours."]}}